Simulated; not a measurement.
{"formula": "ZrVSi", "space_group": "P4/nmm", "property": "relaxed structure and formation energy", "method": {"name": "r²SCAN", "program": "dft", "known_error": "On magnetic metals in our tests, it missed measured formation enthalpies by 0.08 eV per atom and volumes by 2% on average."}, "notes": ["A learned potential took the relaxation's first steps, and DFT finished it. No distortion of lower symmetry was looked for, except any that an order of spins or orbitals brings, so the crystal may be unstable against one.", "The hull is built from a list of measured and predicted phases of these elements, in the same method. Most of those were relaxed by a learned potential and then loosely by DFT, which in a few left the potential's cell as it was.", "In our tests the cohesive energies of 22 transition metals missed by 0.4 eV per atom on average, and a compound carries its elements' errors in proportion.", "The states at the Fermi level are averaged over about 0.1 eV.", "The formation energy is relative to ω-Zr (lower in r²SCAN than its usual form), bcc V and diamond Si."], "caution": "Some of these results are doubtful; see the notes after them.", "values": {"formation_energy_eV_per_atom": -0.81, "energy_above_hull_meV_per_atom": 0, "cohesive_energy_eV_per_atom": 5.82, "band_gap_eV": 0.0, "states_at_fermi_level_per_eV_per_atom": 0.43, "unenhanced_sommerfeld_coefficient_mJ_per_K2_per_mol_of_atoms": 1.02, "density_g_per_cm3": 5.78, "volume_Å3_per_atom": 16.31, "magnetic_order": "antiferromagnetic", "kind_of_order_is_decided_in_this_method": false, "net_moment_μB_per_formula_unit": 0.0, "dimensions_of_bonding": 3, "is_polar": false, "nearest_neighbours_Å": {"V–Si": 2.55, "Zr–Si": 2.73}, "neighbours": {"Zr": "5 Si (4 at 2.73 and 1 at 2.87 Å), 4 V at 3.18 Å and 8 Zr (4 at 3.30 and 4 at 3.68 Å)", "V": "4 Si at 2.55 Å, 4 V at 2.60 Å and 4 Zr at 3.18 Å [distorted cuboctahedron]", "Si": "4 V at 2.55 Å and 5 Zr (4 at 2.73 and 1 at 2.87 Å)"}, "shortest_distances_of_other_pairs_Å": {"Si–Si": 3.68}, "lowest_mixture_of_other_formulas": [{"formula": "Zr3Si2", "space_group": "P4/mbm", "share_of_atoms": 0.556, "formation_energy_eV_per_atom": -0.928, "structure_is_from": "the Materials Project"}, {"formula": "V3Si", "space_group": "Pm-3n", "share_of_atoms": 0.444, "formation_energy_eV_per_atom": -0.509, "structure_is_from": "the Materials Project"}], "energy_above_that_mixture_meV_per_atom": -68}, "measured": ["Measured at an unlisted temperature: a = 3.695 Å and c = 7.212 Å (Zeitschrift für Kristallographie 171, 23, 1985; COD 9008332). The relaxed volume is 0.6% smaller. In the measured cell, the relaxed fractional coordinates put every atom within 0.08 Å of its measured place.", "Measured: volume 16.41 Å³/atom (diffraction)."], "structure": {"origin_choice": 2, "cell": {"a": 3.678, "c": 7.233}, "sites": [["Zr", "2c", 0.25, 0.25, 0.3591], ["V", "2a", 0.75, 0.25, 0], ["Si", "2c", 0.25, 0.25, 0.756]], "relaxed_in": "r²SCAN", "before_relaxation": {"source": "a measured one from the Crystallography Open Database", "space_group": "P4/nmm", "origin_choice": 2, "cell": {"a": 3.695, "c": 7.212}, "sites": [["Zr", "2c", 0.25, 0.25, 0.36], ["V", "2a", 0.75, 0.25, 0], ["Si", "2c", 0.25, 0.25, 0.745]]}}, "notes_on_the_results": {"notes": ["Another structure of this formula, one built by analogy with a form of ZrVGe, in space group I4/mmm, lies 13 meV per atom above the crystal.", "The relaxed crystal is itself among the listed phases, one from the Materials Project, and the Materials Project or the COD lists a sample in its space group.", "The magnetic order is undecided, since the lowest states are too close to rank with confidence. Only some starts reach its moments, and DFT often gives such a metal moments that the real one lacks, so this one's may not be real."]}, "run_times": {"relaxation_and_ground_state": ["r²SCAN single point, 11 runs: from 2 s (6 atoms, 432 k-points, light settings) to 74 s (6 atoms, 432 k-points, spin-polarised, light settings) on 4 vCPUs, summing to 4.0 min.", "r²SCAN single point, 5 runs (12 atoms, spin-polarised): from 11 s (256 k-points, light settings) to 31 s (216 k-points, light settings) on 16 vCPUs, summing to 1.9 min.", "r²SCAN relaxation, 2 runs (6 atoms, 384 k-points, spin-polarised, 7 steps): 19 to 39 s each on 16 vCPUs (AMD EPYC).", "r²SCAN single point with band energies (12 atoms, 484 k-points, bands at 130 k-points, spin-polarised): 42 s on 16 vCPUs (AMD EPYC).", "Together these used 73 vCPU-minutes."]}}